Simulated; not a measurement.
{"formula": "Ag2CdSnSeS3", "space_group": "Cm", "property": "point defect", "of": {"defect": "Al on Sn's site"}, "method": {"name": "HSE06 supercell at one k-point, with the atoms held where r²SCAN+rVV10 left them after a search in PBEsol, and corrected for its size", "program": "VASP 6.6.1, with our DFT code for the band gap and the permittivities, and pydefect 0.10.1 for the correction", "known_error": "Only two deep acceptors' levels were checked, which were 0.06 and 0.13 eV deeper than measured."}, "notes": ["Charges from +1 to −1 were calculated, in a supercell of 48 atoms whose images lie 10.9 Å apart. There, at one mean-value k-point, away from Γ, VASP relaxed eight defect structures with PBEsol, and then, with r²SCAN+rVV10, the best at each charge that the defect held. A relaxation stops, often at its first step in the second functional, once it is predicted to gain under 4 meV more in the first or 8 meV in the second, and that gain is counted. One that runs out of steps may have up to 50 meV left. The size correction (after Kumagai and Oba) uses a static permittivity of 9.0 to 10.1 by axis, from our DFT code's perturbation theory with r²SCAN. That functional gives this crystal a direct gap of only 0.52 eV, so the permittivity is a rough one, from a coarse k-mesh that avoids the points of high symmetry.", "Only the nearest neighbours are listed, so longer bonds may be left out.", "A shallow level's depth isn't the hybrid's own, since the model takes its mass and permittivity from the study in r²SCAN.", "The remaining notes are on the crystal's structure and ground state.", "r²SCAN+rVV10 puts Cu's and Ag's filled d levels too high, so such a compound's gap is typically 0.6 to 1.1 eV too narrow, and can close."], "caution": "Some of these results are doubtful; see the notes after them.", "structure": {"cell": {"a": 8.214, "b": 8.092, "c": 7.252, "beta": 124.16}, "sites": [["Ag", "4b", 0, 0.2295, 0], ["Cd", "2a", 0.4849, 0, 0.481], ["Sn", "2a", 0.9853, 0, 0.4856], ["Se", "2a", 0.3576, 0, 0.7452], ["S", "2a", 0.8603, 0, 0.7182], ["S", "4b", 0.3681, 0.261, 0.2417]], "relaxed_in": "r²SCAN+rVV10", "starting_structure": "a calculated one from the Open Quantum Materials Database"}, "values": {"host_band_gap_eV": 1.13, "stable_charges": [0, -1], "transition_levels": [{"charges": "0/-1", "above_valence_band_eV": 0.06, "below_conduction_band_eV": 1.06, "kind": "shallow acceptor"}]}, "ground_state": {"method": "r²SCAN+rVV10", "program": "our DFT code", "energy_above_hull_meV_per_atom": 23, "magnetic_order": "none"}, "notes_on_the_results": {"notes": ["VASP then ran HSE06 on two of the defect's structures and on the perfect cell, with the atoms held. Those are the states that were stable in r²SCAN or might become so, and the hybrid hasn't tested any other charge. The valence-band top is the perfect cell's highest level, moved by r²SCAN's step from its k-point to the true top, and the gap of 1.1 eV is HSE06's by our DFT code. These values leave out spin–orbit coupling, which hardly changes the ground state's gap.", "As the Fermi level rises through the gap, the defect's charge goes from 0 to −1. (0/−1) is shallow: no deeper state of its hole was found, and a hydrogen-like model with a calculated band mass of 0.44 free-electron masses binds it by roughly 0.064 eV. No positive state was found to be stable in the gap.", "Counting from the valence-band top, the study from r²SCAN+rVV10's energies, in the same gap, has (0/−1) shallow, about 0.064 eV from the valence-band top by a hydrogen-like model.", "At a charge of −1, it has 3 S at 2.26 Å and 1 Se at 2.40 Å, where Sn had 3 S at 2.42 Å and 1 Se at 2.54 Å.", "In HSE06 some of the charge is in a band at a charge of 0, so that state is left out.", "These further numbers aren't settled. A state at a charge of 0 isn't counted, since some of the charge is in a band. If it is counted, then by HSE06's own states, at 0 and −1, (0/−1) lies 0.14 eV above the valence-band top. The energy of so spread a hole depends on the cell. At its one k-point, the perfect crystal's highest filled level lies 0.15 eV below the valence-band top, and the hole gains up to 0.11 eV by exchange with itself."]}, "run_times": {"this_property": ["Our DFT code, r²SCAN single point, 2 runs (8 atoms): 11 s (60 k-points) and 22 s (180 k-points) on 4 vCPUs (AMD EPYC).", "Our DFT code, r²SCAN single point with band energies (8 atoms, 128 k-points, bands at 172 k-points): 14 s on 16 vCPUs (AMD EPYC).", "Our DFT code, r²SCAN single point with band energies, 2 runs (8 atoms): 13 s (100 k-points, bands at 4 k-points) and 18 s (128 k-points, bands at 5 k-points) on 4 vCPUs (AMD EPYC).", "Our DFT code, HSE06 single point with band energies (8 atoms, 75 k-points, bands at 1 k-point): 82 s on 16 vCPUs (AMD EPYC).", "Our DFT code, r²SCAN DFPT permittivity and Born charges with their ground state (8 atoms, 45 k-points): 95 s on 16 vCPUs (AMD EPYC).", "Our DFT code, r²SCAN DFPT Γ-point phonons with their ground state (8 atoms, 45 k-points): 7.3 min on 16 vCPUs (AMD EPYC).", "pydefect, finite-size charge corrections, 8 runs: 2 s each on 4 vCPUs, summing to 16 s.", "Its runs, timed or not, include those on the perfect crystal, and the semilocal search for the defect's structures."]}}